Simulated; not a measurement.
{"formula": "Cs2AgAlSb2", "space_group": "Ibam", "property": "Bader charges", "method": {"name": "r²SCAN+rVV10, with Bader's analysis of the density", "program": "our DFT code", "known_error": "In our tests on over 100 crystals, our DFT code's and VASP's mean charges of an element differed by 0.01 e in the median, and by about 0.3 e at most, in perchlorates, where our DFT code's match a calculation with all the electrons."}, "notes": ["A Bader charge is not an oxidation state: in a salt it's usually smaller, and in an alloy it also counts how the atoms share the space.", "Our own script averages the atoms' charges, and gives any maximum of the density on a bond between two like atoms of a non-metal or metalloid to those atoms.", "The values leave out spin–orbit coupling.", "The remaining notes are on the crystal's structure and ground state.", "With spin–orbit coupling a gap in r²SCAN+rVV10 is usually too narrow, so it needn't be nearer the real one than the gap without."], "caution": "The crystal's structure or ground state is in some doubt; see the notes after the results.", "structure": {"cell": {"a": 6.83, "b": 17.5, "c": 6.738}, "sites": [["Cs", "8j", 0.2234, 0.1747, 0], ["Ag", "4a", 0, 0, 0.25], ["Al", "4b", 0.5, 0, 0.25], ["Sb", "8j", 0.2227, 0.4124, 0]], "relaxed_in": "r²SCAN+rVV10", "starting_structure": "a calculated one from the Alexandria database"}, "values": {"mean_charges_e": {"Cs": 0.68, "Ag": -0.04, "Al": 1.65, "Sb": -1.48}, "mean_basin_volumes_Å3": {"Cs": 39.4, "Ag": 23.5, "Al": 10.7, "Sb": 44.2}}, "ground_state": {"method": "r²SCAN+rVV10", "program": "our DFT code", "energy_above_hull_meV_per_atom": 22, "magnetic_order": "none"}, "notes_on_the_results": {"notes": ["The remaining notes are on the crystal's structure and ground state.", "In r²SCAN+rVV10, a gap as narrow as this crystal's is often half the real one, or less."]}, "run_times": {"this_property": ["Our DFT code, r²SCAN+rVV10 single point with Bader charges (12 atoms, 120 k-points): 32 s on 4 vCPUs (Intel Xeon)."]}}